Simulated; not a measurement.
{"formula": "Fe3PdP4", "space_group": "Pm", "property": "Bader charges", "method": {"name": "r²SCAN, with Bader's analysis of the density", "program": "our DFT code", "known_error": "In our tests on over 100 crystals, our DFT code's and VASP's mean charges of an element differed by 0.01 e in the median, and by about 0.3 e at most, in perchlorates, where our DFT code's match a calculation with all the electrons."}, "notes": ["Sites are numbered by element in the order of the structure's list, and are given only where an element's atoms differ by 0.05 e or more.", "A Bader charge is not an oxidation state: in a salt it's usually smaller, and in an alloy it also counts how the atoms share the space.", "Our own script averages the atoms' charges, and gives any maximum of the density on a bond between two like atoms of a non-metal or metalloid to those atoms.", "Electrons between the atoms, as in an electride, count as an atom's unless the density has a maximum there.", "The remaining notes are on the crystal's structure and ground state.", "r²SCAN puts the magnetic metals Cr, Fe and Co too low in energy beside many of their compounds, so one that has been made can seem unstable, most of all where that element is among its competing phases.", "r²SCAN can give a metal moments that are too large, or that the real one lacks, and can choose the wrong order."], "caution": "The crystal's structure or ground state is in some doubt; see the notes after the results.", "structure": {"cell": {"a": 5.165, "b": 3.283, "c": 5.719, "beta": 91.09}, "sites": [["Fe", "1a", 0, 0, 0], ["Fe", "1a", 0.4955, 0, 0.9188], ["Fe", "1b", 0.4994, 0.5, 0.5213], ["Pd", "1b", 0.9986, 0.5, 0.4077], ["P", "1a", 0.3357, 0, 0.2846], ["P", "1a", 0.7795, 0, 0.6512], ["P", "1b", 0.2123, 0.5, 0.8046], ["P", "1b", 0.6717, 0.5, 0.1261]], "relaxed_in": "r²SCAN", "starting_structure": "a guess, made by putting other elements into another crystal's structure, and relaxing or resizing it with learned potentials"}, "values": {"mean_charges_e": {"Fe": 0.4, "Pd": -0.05, "P": -0.29}, "charges_of_unlike_sites_e": {"Fe1": 0.47, "Fe2": 0.32, "Fe3": 0.41, "P1": -0.27, "P2": -0.27, "P3": -0.36, "P4": -0.26}, "mean_basin_volumes_Å3": {"Fe": 9.4, "Pd": 14.1, "P": 13.6}}, "ground_state": {"method": "r²SCAN", "program": "our DFT code", "energy_above_hull_meV_per_atom": 107, "magnetic_order": "ferromagnetic", "kind_of_order_is_decided_in_this_method": false}, "notes_on_the_results": {"notes": ["The remaining notes are on the crystal's structure and ground state.", "The magnetic order is undecided, since the lowest states are too close to rank with confidence."]}, "run_times": {"this_property": ["Our DFT code, r²SCAN single point with Bader charges (8 atoms, 960 k-points, spin-polarised): 97 s on 16 vCPUs (AMD EPYC)."]}}